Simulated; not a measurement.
{"formula": "ZrTe5", "space_group": "Cmcm", "property": "electron–phonon coupling and superconductivity", "method": {"name": "An attempt at harmonic phonons and their coupling to the electrons by linear response in r²SCAN, without spin–orbit coupling", "program": "dft", "known_error": "In our tests, several metals that have been made had an imaginary phonon in PBEsol, and of the 48 that didn't, three had one in r²SCAN."}, "notes": ["The second relaxation and the linear response have no dispersion forces."], "caution": "The crystal's structure or ground state is in some doubt; see the notes after the results.", "values": {"electron_phonon_coupling_lambda": null, "superconducting_temperature_K": null}, "structure": {"cell": {"a": 4.022, "b": 14.792, "c": 13.675}, "sites": [["Zr", "4c", 0, 0.1821, 0.25], ["Te", "4c", 0, 0.8324, 0.25], ["Te", "8f", 0, 0.2888, 0.0656], ["Te", "8f", 0, 0.4319, 0.6493]], "relaxed_in": "r²SCAN+rVV10", "starting_structure": "a calculated one from the Materials Project"}, "ground_state": {"method": "r²SCAN+rVV10", "program": "dft", "energy_above_hull_meV_per_atom": 0, "magnetic_order": "none"}, "notes_on_the_results": {"notes": ["No value is given. Its phonons are real at the calculated wavevectors but come out imaginary between them, as they do in a crystal that is nearly unstable, or on a mesh that is too coarse. One such is 4.9i meV, at q = (0, 1, 0) in the reciprocal axes of the cell that is given, which may be a real instability or the interpolation's fault. There were 2 runs, in which the phonons' mesh, the k-points and the Fermi surface's mesh stood for supercells of the following widths. At 13, 38 and 102 Å, some phonons came out imaginary between the calculated wavevectors. At 15, 31 and 92 Å, the same happened. No larger mesh was tried, by our limits on a calculation's memory and time. For the linear response, the crystal was first relaxed again in r²SCAN, where its volume is 5.5% larger and its cell's proportions change by 3%.", "The remaining notes are on the crystal's structure and ground state.", "The ground state's bands, in r²SCAN+rVV10, touch or overlap only slightly, and that functional can close a real gap."]}, "run_times": {"this_property": ["r²SCAN single point (12 atoms, 24 k-points): 11 s on 4 vCPUs (AMD EPYC).", "r²SCAN relaxation, 2 runs (12 atoms): 59 s (81 k-points, 8 steps) and 67 s (96 k-points, 6 steps) on 4 vCPUs (Intel Xeon 6975P-C).", "r²SCAN relaxation (12 atoms, 240 k-points, 6 steps): 4 s on one H100 GPU.", "r²SCAN DFPT electron–phonon coupling with its ground state, Boltzmann resistivity and Eliashberg equations, stopped early after an imaginary phonon, 2 runs (12 atoms): 59 min (135 k-points, 5-point q-mesh) and 89 min (80 k-points, 10-point q-mesh) on 60 vCPUs (AMD EPYC).", "Together these used 148 vCPU-hours and 4 s of an H100."]}}